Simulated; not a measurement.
{"formula": "Ba2ZrOSe3", "space_group": "Immm", "property": "large polarons", "method": {"name": "r²SCAN+rVV10, by Fröhlich's model and Feynman's solution of it, from the band masses, the Born charges and the vibrations at Γ, with the response to a field in r²SCAN", "program": "dft", "known_error": "In our tests on six simple semiconductors and halides, the electrons' coupling lay within 20% of the value that follows from measurements in five (listed by Devreese, arXiv:cond-mat/0004497) and was half of it in CuCl (whose measured phonon we took from memory), and holes, edges of d or f bands and compounds of Pb, Bi or Po weren't tested."}, "notes": ["The remaining notes are on the crystal's structure and ground state.", "The gap in r²SCAN+rVV10 is typically 20 to 30% too narrow, by our tests."], "caution": "Some of these results are doubtful; see the notes after them.", "values": {"electron_frohlich_coupling": null, "electron_polaron_binding_meV": null, "electron_polaron_mass_m_e": null, "hole_frohlich_coupling": null, "hole_polaron_binding_meV": null, "hole_polaron_mass_m_e": null, "mean_longitudinal_polar_phonon_meV": null}, "structure": {"cell": {"a": 4.147, "b": 5.289, "c": 16.981}, "sites": [["Ba", "4i", 0, 0, 0.353], ["Zr", "2a", 0, 0, 0], ["O", "2b", 0, 0.5, 0.5], ["Se", "2d", 0.5, 0, 0.5], ["Se", "4i", 0, 0, 0.1624]], "relaxed_in": "r²SCAN+rVV10", "starting_structure": "a calculated one from the Alexandria database"}, "ground_state": {"method": "r²SCAN+rVV10", "program": "dft", "energy_above_hull_meV_per_atom": 98, "magnetic_order": "none"}, "notes_on_the_results": {"notes": ["A vibration at Γ is imaginary, at 75i cm⁻¹, so the crystal would distort. That vibration's kinetic energy is 79% Zr and 16% Se. The model can't be solved with that vibration. ε∞, which doesn't depend on the vibrations, is 6.26."]}, "run_times": {"this_property": ["r²SCAN+rVV10 finite-difference Γ-point phonons with their ground state (7 atoms, 120 k-points): 49 s on 16 vCPUs (Intel Xeon).", "r²SCAN DFPT permittivity and Born charges with their ground state (7 atoms, 120 k-points, further k-points of its own for the field's response): 17 s on 16 vCPUs (AMD EPYC).", "r²SCAN+rVV10 single point with band energies (7 atoms, 64 k-points, bands at 56 k-points): 14 s on 4 vCPUs (Intel Xeon).", "Together these used 19 vCPU-minutes."]}}